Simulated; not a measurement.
{"formula": "La2MgMnO6", "space_group": "C2/m", "property": "band gap", "method": {"name": "HSE06, without phonons or spin–orbit coupling", "program": "dft", "known_error": "In our tests on 44 magnetic insulators of 3d metals, HSE06 missed the measured gap, mostly an edge of absorption, by 0.7 eV on average, and was usually too wide."}, "notes": ["Whether the gap is direct is judged in the zone of the magnetic cell, which is twice as large as the crystal's primitive cell and folds its bands.", "Excitations within a partly filled d shell can absorb light far below this gap.", "The remaining notes are on the crystal's structure and ground state.", "r²SCAN+U can choose the wrong magnetic order, or give one to a crystal that really has none."], "values": {"band_gap_eV": 4.08, "gap_type": "indirect", "least_direct_gap_eV": 4.24, "sizes_of_the_largest_moments_within_atomic_spheres_μB": {"Mn": 2.59}}, "structure": {"cell": {"a": 9.481, "b": 5.462, "c": 5.527, "beta": 125.37}, "sites": [["La", "4i", 0.2496, 0, 0.7446], ["Mg", "2a", 0, 0, 0], ["Mn", "2d", 0, 0.5, 0.5], ["O", "4i", 0.2595, 0, 0.1898], ["O", "8j", 0.0376, 0.2573, 0.2979]], "relaxed_in": "r²SCAN+U (U = 1.7 eV on Mn)", "starting_structure": "a calculated one from the Alexandria database"}, "ground_state": {"method": "r²SCAN+U", "program": "dft", "energy_above_hull_meV_per_atom": 0, "band_gap_eV": 2.97, "magnetic_order": "antiferromagnetic"}, "run_times": {"this_property": ["HSE06 single point (20 atoms, 32 k-points, spin-polarised): 33 s on 16 vCPUs (AMD EPYC)."]}}